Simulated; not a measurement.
{"formula": "LaCoRhP2", "space_group": "I-4m2", "property": "magnetic ground state among collinear orders", "method": {"name": "r²SCAN", "program": "dft", "known_error": "On metals of V to Ni other than oxides and halides in our tests, it told rightly whether a magnet has a net moment or is an antiferromagnet in 82 of 96, made strong magnets' net moments 14% too large on average, and gave moments to 13 of 22 that have no magnetic order. Its competing phases and elements may have used any of our builds. Put on one zero, their energies agreed within 0.13 meV per atom in nine of ten, but about one magnetic run in fifty ended in another state."}, "notes": ["The moments are spins alone, and a site's is that within a sphere whose radius is about 0.4 of its atom's shortest bond.", "r²SCAN puts the magnetic metals Cr, Fe and Co too low in energy beside many of their compounds, so one that has been made can seem unstable, most of all where that element is among its competing phases.", "Plain r²SCAN's moments in the antiferromagnetic metals that we tested were about right where the measured ones are large, but 1 to 2 μB too high where those are about 2 μB or less. Plain r²SCAN also gives moments, small or large, to many metals that have no magnetic order."], "caution": "Some of these results are doubtful; see the notes after them.", "structure": {"cell": {"a": 3.907, "c": 11.217}, "sites": [["La", "2a", 0, 0, 0], ["Co", "2c", 0, 0.5, 0.25], ["Rh", "2d", 0, 0.5, 0.75], ["P", "4e", 0, 0, 0.357]], "relaxed_in": "r²SCAN", "starting_structure": "a calculated one from the Alexandria database"}, "values": {"magnetic_order": "antiferromagnetic", "kind_of_order_is_decided_in_this_method": true, "net_moment_μB_per_formula_unit": 0.0, "site_moments_μB": {"Co": [1.25, -1.25]}, "list_of_orders": [{"order": "the ground state's order (spins opposed in all of the Co–Co pairs at 3.92 Å and half at 6.22 Å)", "energy_meV_per_magnetic_atom": -39}, {"order": "parallel spins", "energy_meV_per_magnetic_atom": 0}, {"order": "spins opposed in none of the Co–Co pairs at 3.92 Å and all at 6.22 Å", "energy_meV_per_magnetic_atom": 2.8}, {"order": "spins opposed in half of the Co–Co pairs at 3.92 Å and half at 6.22 Å", "energy_meV_per_magnetic_atom": 53}]}, "ground_state": {"method": "r²SCAN", "program": "dft", "energy_above_hull_meV_per_atom": 43}, "notes_on_the_results": {"notes": ["By their coarse meshes of k-points, the list's energies can be several meV off.", "Spins are opposed in all of the Co–Co pairs at 3.91 Å and in none at 5.53 Å. The spins form alternating (110) layers, 2.8 Å apart.", "This is the lowest state found from nine collinear starts. The list's distances and energies, per Co, are from rougher runs with fewer k-points, on the structure relaxed from parallel spins. With the two compared states relaxed and with the full k-points, this state lies 34 meV per Co below parallel spins. The list leaves out the state without moments, which lies at +209."]}}